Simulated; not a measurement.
{"formula": "Ag5TeO6", "space_group": "C2/m", "property": "magnetic ground state among collinear orders", "method": {"name": "r²SCAN", "program": "dft", "known_error": "On oxides and halides that come out as metals without a U in our tests, it told rightly whether a magnet has a net moment or is an antiferromagnet in 25 of 44, and gave moments to 32 of 38 that have no magnetic order. Its competing phases and elements may have used any of our builds. Put on one zero, their energies agreed within 0.13 meV per atom in nine of ten, but about one magnetic run in fifty ended in another state."}, "notes": ["The values leave out spin–orbit coupling."], "caution": "Some of these results are doubtful; see the notes after them.", "values": {"magnetic_order": "none", "kind_of_order_is_decided_in_this_method": true, "net_moment_μB_per_formula_unit": 0.0}, "structure": {"cell": {"a": 6.084, "b": 10.015, "c": 5.943, "beta": 116.1}, "sites": [["Ag", "2a", 0, 0, 0], ["Ag", "4g", 0, 0.3286, 0], ["Ag", "4h", 0, 0.1709, 0.5], ["Te", "2d", 0, 0.5, 0.5], ["O", "4i", 0.2912, 0, 0.67], ["O", "8j", 0.2065, 0.3627, 0.7317]], "relaxed_in": "r²SCAN", "starting_structure": "a calculated one from the Alexandria database"}, "ground_state": {"method": "r²SCAN", "program": "dft", "energy_above_hull_meV_per_atom": 12}, "notes_on_the_results": {"notes": ["Another structure of this formula, one built by analogy with a form of Ag₅IO₆, in space group R-3c, lies 6 meV per atom below the crystal.", "No lower state came from starting with parallel or opposed spins.", "By the formula's charges, there are holes on its Ag or its anions, which r²SCAN may spread too far. So the real crystal may have moments or a gap, as most other salts with such holes do in our calculations."]}}